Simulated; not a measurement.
{"formula": "BeSiN2", "space_group": "Pna2_1", "property": "point defect", "of": {"defect": "O on N's site", "site": ["N", "4a", 0.0847, 0.1281, 0.3795]}, "method": {"name": "r²SCAN supercell at one k-point, searched from several starting structures in PBEsol, relaxed in VASP, given its energies by single points in our DFT code, corrected for its size, and set against HSE06's band edges", "program": "VASP 6.6.1 for the supercells' structures, with our DFT code for their energies, our DFT code for the band edges and the permittivity, and pydefect 0.10.1 for the correction", "known_error": "Twenty donors' levels were 0.15 eV from measured ones on average, but the seven deeper than 0.1 eV were 0.4 off and the worst 1.4; formation energies were 0.5 eV off for Schottky and Frenkel pairs, nearly all in halides, and a like calculation of neutral oxygen vacancies was 0.8 eV off. All those tests but the oxygen vacancies' had VASP's energies for the supercells, and not our DFT code's. The cells weren't relaxed again in our DFT code, which would usually change the energies only slightly. A capture's relaxation and emission peak are more sensitive to that."}, "notes": ["The remaining notes are on the crystal's structure and ground state.", "The gap in r²SCAN is typically 20 to 30% too narrow, by our tests."], "caution": "Some of these results are doubtful; see the notes after them.", "values": {"host_band_gap_eV": 6.5, "stable_charges": [1, -1], "transition_levels": [{"charges": "+1/-1", "above_valence_band_eV": 5.26, "below_conduction_band_eV": 1.24}], "formation_energy_with_fermi_level_at_valence_band_top_eV": {"+1": -2.17, "0": 3.47, "-1": 8.35}, "formation_energy_with_fermi_level_in_mid_gap_eV": 1.08, "growth_for_these_energies": {"favours_the_defect": "most", "chemical_potentials_from_elements_at_0_K_eV": {"O": -4.85, "N": -2.25}, "in_equilibrium_with": ["elemental Si", "solid Si₃N₄ from the Materials Project", "solid BeO from the Materials Project"]}, "capture_of_a_carrier": {"charge_before": -1, "captures": "hole", "zero_phonon_line_eV": 4.88, "relaxation_energy_eV": null, "mean_phonon_energy_meV": null, "huang_rhys_factor": null, "classical_barrier_to_nonradiative_capture_eV": null, "emission_peak_if_radiative_eV": null, "emission_width_at_300_K_eV": null}}, "structure": {"cell": {"a": 4.971, "b": 5.741, "c": 4.673}, "sites": [["Be", "4a", 0.083, 0.1253, 0], ["Si", "4a", 0.0851, 0.6251, -0.0003], ["N", "4a", 0.0847, 0.1281, 0.3795], ["N", "4a", 0.0791, 0.6221, 0.374]], "relaxed_in": "r²SCAN", "starting_structure": "a measured one from the Crystallography Open Database"}, "ground_state": {"method": "r²SCAN", "program": "our DFT code", "energy_above_hull_meV_per_atom": 0, "magnetic_order": "none"}, "notes_on_the_results": {"notes": ["Charges from +1 to −1 were calculated, in a supercell of 128 atoms whose images lie 11.0 Å apart. There, at one mean-value k-point, away from Γ, VASP relaxed ten defect structures with PBEsol, and then, with r²SCAN, the best at each charge that the defect held. A relaxation stops, often at its first step in the second functional, once it is predicted to gain under 4 meV more in the first or 8 meV in the second, and that gain is counted. One that runs out of steps may have up to 50 meV left. The size correction (after Kumagai and Oba) uses a static permittivity of 8.0 to 9.1 by axis. Of two sites it is on the one that is lowest at a charge of +1, by 0.01 eV in PBEsol. Its other charges were started only there, and on another site its levels may differ.", "Aligned by the mean electrostatic potential, HSE06's valence-band top lies 0.68 eV below r²SCAN's, and its conduction-band bottom 0.02 eV above r²SCAN's, whose gap is 5.80 eV with the supercell's settings. Unless it is said below, a deep level stays put while those edges move, so its depth changes by that edge's shift.", "The formation energies and levels are from single points in our DFT code with r²SCAN, at the same k-point, on the structures that VASP relaxed: the perfect cell's and the defect's at charges of +1, 0 and −1. The elements' energies are our DFT code's too, as the chemical potentials are. The structures, the spins, the orbitals that decide which states count and the relaxation that follows a capture are VASP's. So are r²SCAN's own gap and band edges above, and the energy by which the perfect crystal traps a carrier, which therefore compares only roughly with the energies here.", "The level (+1/−1) takes more than one electron at once (negative U), and there the charge 0 lies 0.38 eV higher.", "At a charge of +1, it has 2 Si at 1.77 Å and 2 Be at 1.94 Å, where N had 2 Si at 1.74 Å and 2 Be at 1.77 Å. At a charge of −1, it has 2 Be at 1.59 to 1.62 Å and 1 Si at 1.73 Å, where N had 2 Si at 1.74 Å and 2 Be at 1.77 Å, and lies 0.7 Å off the site.", "At a charge of −1 the defect can capture a hole from the valence-band top, which frees 4.88 eV. The energy that the atoms then give to phonons is too sensitive to the small forces that were left on the initial structure, so it isn't given, and nor is what follows from it. Any error in HSE06's gap passes into these energies. This capture is at the level (0/−1), 4.88 eV above the valence-band top and 1.62 eV below the conduction-band bottom. That isn't among the levels above, since the state at a charge of 0 misses being stable by 0.38 eV where it comes nearest. In that state, with one unpaired electron and 57% of the atoms' spin on one O and two Si, it has 2 Be at 1.75 Å and 2 Si at 1.84 to 1.87 Å, where N had 2 Si at 1.74 Å and 2 Be at 1.77 Å. The hole is taken from its band's edge, though by this method it first traps itself in this crystal, by 0.15 eV, which would lower the zero-phonon line by as much.", "N₂ and O₂ are taken as no richer than at 1000 K and 1 bar, and all else is at 0 K. With the Fermi level less than 2.17 eV above the valence-band top its energy is below zero, so it would form until it had pushed the Fermi level back.", "Only the nearest neighbours are listed, so longer bonds may be left out. HSE06 often makes so wide a gap too narrow, by a few tenths of an eV or, in the widest, by over 2 eV, so levels may lie further from one edge or both than is given, and one just inside the true gap may be missed. The edges' error also passes into the formation energies of charged states, and of those with a shallow or localised carrier."]}, "run_times": {"this_property": ["Our DFT code, r²SCAN single point, 5 runs: from 4 s (16 atoms, 72 k-points) to 44 s (128 atoms, 1 k-point, spin-polarised) on 4 vCPUs, summing to 1.9 min.", "Our DFT code, HSE06 single point with band energies (16 atoms, 54 k-points, bands at 3 k-points): 18 s on 16 vCPUs (AMD EPYC).", "Our DFT code, r²SCAN single point with band energies (16 atoms, 180 k-points, bands at 4 k-points): 16 s on 4 vCPUs (AMD EPYC).", "Our DFT code, r²SCAN DFPT Γ-point phonons, permittivity and Born charges with their ground state (16 atoms, 72 k-points, further k-points of its own for the field's response): 11 s on 16 vCPUs (AMD EPYC).", "pydefect, finite-size charge corrections, 10 runs: 2 to 3 s each on 4 vCPUs (Intel Xeon), summing to 21 s.", "Its runs, timed or not, include those on the perfect crystal, and any on an element, but not those behind its hull of competing phases."]}}